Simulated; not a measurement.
{"formula": "C32H32N2", "space_group": "P-1", "property": "band gap", "method": {"name": "HSE06, without phonons or spin–orbit coupling, but for the values that name the coupling", "program": "dft", "known_error": ""}, "notes": ["Coordinates of k are in the reciprocal axes of the conventional cell."], "values": {"band_gap_eV": 3.27, "gap_type": "indirect", "valence_top_at": "zone-boundary point k = (0, 0.5, −0.5)", "conduction_bottom_at": "zone-boundary point k = (0.5, −0.5, 0)", "least_direct_gap_eV": 3.32, "least_direct_gap_at": "zone-boundary point k = (0.5, −0.5, 0)", "band_gap_with_spin_orbit_eV": 3.27}, "structure": {"cell": {"a": 7.4, "b": 7.365, "c": 11.28, "alpha": 89.38, "beta": 101.69, "gamma": 112.68}, "sites": [["C", "2i", 0.0048, 0.0777, 0.0425], ["C", "2i", 0.0168, 0.3761, 0.2076], ["C", "2i", 0.1146, 0.3837, 0.7385], ["C", "2i", 0.1352, 0.6907, 0.8994], ["C", "2i", 0.1389, 0.8383, 0.9763], ["C", "2i", 0.1577, 0.1517, 0.1469], ["C", "2i", 0.1639, 0.2963, 0.2268], ["C", "2i", 0.1696, 0.5717, 0.4025], ["C", "2i", 0.2463, 0.002, 0.6183], ["C", "2i", 0.2923, 0.6046, 0.9277], ["C", "2i", 0.2844, 0.0784, 0.5083], ["C", "2i", 0.3176, 0.5206, 0.8122], ["C", "2i", 0.3756, 0.7159, 0.392], ["C", "2i", 0.3963, 0.069, 0.7232], ["C", "2i", 0.4155, 0.7902, 0.2822], ["C", "2i", 0.4723, 0.219, 0.5037], ["H", "2i", 0.0487, 0.2546, 0.7893], ["H", "2i", 0.1316, 0.3282, 0.6537], ["H", "2i", 0.1171, 0.6403, 0.4663], ["H", "2i", 0.1008, 0.8909, 0.6232], ["H", "2i", 0.1837, 0.4411, 0.4447], ["H", "2i", 0.1694, 0.0258, 0.4256], ["H", "2i", 0.2635, 0.8918, 0.0541], ["H", "2i", 0.2763, 0.097, 0.168], ["H", "2i", 0.2479, 0.4867, 0.9894], ["H", "2i", 0.2871, 0.3505, 0.3048], ["H", "2i", 0.2979, 0.736, 0.2009], ["H", "2i", 0.4164, 0.441, 0.833], ["H", "2i", 0.3857, 0.6412, 0.7571], ["H", "2i", 0.365, 0.0116, 0.8091], ["H", "2i", 0.4351, 0.7173, 0.9759], ["H", "2i", 0.5049, 0.2744, 0.4175], ["N", "2i", 0.0174, 0.5107, 0.2921]], "relaxed_in": "r²SCAN+rVV10", "starting_structure": "a measured one from the Crystallography Open Database"}, "ground_state": {"method": "r²SCAN+rVV10", "program": "dft", "energy_above_hull_meV_per_atom": 135, "band_gap_eV": 2.55, "magnetic_order": "none"}, "notes_on_the_results": {"notes": ["Spin–orbit coupling doesn't change the gap in r²SCAN on this structure, and so is taken not to change HSE06's.", "The remaining notes are on the crystal's structure and ground state.", "Its volume ends 7% smaller than in the measured structure from which it began. The calculation leaves out thermal and zero-point expansion."]}, "run_times": {"this_property": ["HSE06 single point with band energies (66 atoms, 18 k-points, bands at 6 k-points): 29 s on 32 vCPUs (Intel Xeon).", "r²SCAN single point, 2 runs (66 atoms): 7 s (18 k-points) and 24 s (75 k-points) on 16 vCPUs (Intel Xeon).", "r²SCAN single point with band energies, 2 runs (66 atoms, 18 k-points): 18 s (bands at 45 k-points) and 40 s (bands at 96 k-points) on 16 vCPUs (Intel Xeon).", "r²SCAN+SOC single point with band energies (66 atoms, 18 k-points, with a search for the band edges over many further k-points): 25 s on 16 vCPUs (AMD EPYC).", "Together these used 46 vCPU-minutes.", "Of these, the runs added for a study of the band edges with spin–orbit coupling (methods run: r²SCAN, r²SCAN+SOC) used 30 vCPU-minutes.", "A calculation may also rest on runs that weren't added for it."]}}